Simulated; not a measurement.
{"formula": "La11Co4Ga9", "space_group": "Cmmm", "property": "electric field gradients and quadrupole couplings", "method": {"name": "r²SCAN", "program": "dft", "known_error": "In our tests on 74 crystals, 83 quadrupole couplings of various elements lay typically 10% from the measured ones, and within 25% four times in five, though small ones can be far off."}, "notes": ["The gradients are for atoms at rest. Vzz is the tensor's principal value of largest size. A coupling is the size of eQVzz/h, for the isotope's tabulated quadrupole moment Q (Stone, IAEA, INDC(NDS)-0833, 2021). A site's number counts its element's sites in the structure's order.", "The remaining notes are on the crystal's structure and ground state.", "r²SCAN puts the magnetic metals Cr, Fe and Co too low in energy beside many of their compounds, so one that has been made can seem unstable, most of all where that element is among its competing phases."], "caution": "Some of these results are doubtful; see the notes after them.", "values": {"sites": {"La1": {"Vzz_1e21_V_per_m2": 18.0, "asymmetry": 0.27, "isotope": "139La", "quadrupole_coupling_size_MHz": 89.5, "highest_NQR_line_MHz": 19.0}, "La2": {"Vzz_1e21_V_per_m2": 3.17, "asymmetry": 0.9, "isotope": "139La", "quadrupole_coupling_size_MHz": 15.8, "highest_NQR_line_MHz": 3.08}, "La3": {"Vzz_1e21_V_per_m2": 11.3, "asymmetry": 0.13, "isotope": "139La", "quadrupole_coupling_size_MHz": 56.3, "highest_NQR_line_MHz": 12.0}, "La4": {"Vzz_1e21_V_per_m2": -2.8, "asymmetry": 0.77, "isotope": "139La", "quadrupole_coupling_size_MHz": 14.0, "highest_NQR_line_MHz": 2.8}, "La5": {"Vzz_1e21_V_per_m2": 8.14, "asymmetry": 0.76, "isotope": "139La", "quadrupole_coupling_size_MHz": 40.6, "highest_NQR_line_MHz": 8.16}, "Co": {"Vzz_1e21_V_per_m2": 8.78, "asymmetry": 0.66, "isotope": "59Co", "quadrupole_coupling_size_MHz": 89.2, "highest_NQR_line_MHz": 18.2}, "Ga1": {"Vzz_1e21_V_per_m2": -1.05, "asymmetry": 0.93, "Vzz_axis": "along a", "isotope": "69Ga", "quadrupole_coupling_size_MHz": 4.35, "highest_NQR_line_MHz": 2.47}, "Ga2": {"Vzz_1e21_V_per_m2": 5.74, "asymmetry": 0.8, "Vzz_axis": "along c", "isotope": "69Ga", "quadrupole_coupling_size_MHz": 23.7, "highest_NQR_line_MHz": 13.1}, "Ga3": {"Vzz_1e21_V_per_m2": 5.58, "asymmetry": 0.96, "Vzz_axis": "along c", "isotope": "69Ga", "quadrupole_coupling_size_MHz": 23.1, "highest_NQR_line_MHz": 13.2}}}, "structure": {"cell": {"a": 14.294, "b": 21.336, "c": 3.785}, "sites": [["La", "2a", 0, 0, 0], ["La", "4g", 0.3131, 0, 0], ["La", "4i", 0, 0.1678, 0], ["La", "4i", 0, 0.3773, 0], ["La", "8p", 0.2437, 0.1704, 0], ["Co", "8q", 0.1687, 0.3902, 0.5], ["Ga", "2c", 0.5, 0, 0.5], ["Ga", "8q", 0.0955, 0.2725, 0.5], ["Ga", "8q", 0.1563, 0.0658, 0.5]], "relaxed_in": "r²SCAN", "starting_structure": "a calculated one from the Alexandria database"}, "ground_state": {"method": "r²SCAN", "program": "dft", "energy_above_hull_meV_per_atom": 92, "magnetic_order": "none"}, "notes_on_the_results": {"notes": ["At Ga1, a coarser mesh of k-points changes the gradient by 10%.", "By Löwdin's projections, Ga1's p orbital along the axis of Vzz holds 0.79 electrons, and the two across it 0.73 each on average; Ga2's p orbital along the axis of Vzz holds 0.66 electrons, and the two across it 0.78 each on average; Ga3's p orbital along the axis of Vzz holds 0.67 electrons, and the two across it 0.78 each on average. These counts move charge from anions to cations, so they compare only between sites with like neighbours, and to about 0.03 electron. In our tests an imbalance of under 0.2 electron followed the gradient poorly.", "At La1, La2, La3, La4, La5 and Co, a coarser mesh of k-points may change the gradient by up to a quarter, or by 0.04 × 10²¹ V/m² where it is small.", "Where the asymmetry is near 1, Vzz's sign and axis say little."]}, "run_times": {"this_property": ["r²SCAN single point with electric field gradients, 2 runs (24 atoms): 35 s (330 k-points) and 73 s (168 k-points) on 16 vCPUs.", "r²SCAN single point (24 atoms, 168 k-points): 74 s on 16 vCPUs (Intel Xeon).", "Together these used 49 vCPU-minutes."]}}